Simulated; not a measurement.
{"formula": "PdAu4", "space_group": "C2/m", "property": "orbital make-up of the electronic states", "method": {"name": "r²SCAN, with Löwdin's projections of the states", "program": "our DFT code", "known_error": "In our tests on 61 crystals, our DFT code and VASP agreed within 0.05 eV on a centre and 1 point on a share nine times in ten, but another choice of orbitals often changes a share by 10 to 60% of itself, and typically moves a centre by 0.1 eV, or by 0.3 for an early metal's d and 0.7 for a metal's p."}, "notes": ["Our DFT code projects the states on free atoms' orbitals, made orthogonal by Löwdin's method, and our own script averages over energy, so counts and shares are approximate.", "A shell's centre is the mean energy of the middle 80% of its filled states, over all its element's atoms, and its marks are the means around their 10% and 90% points. Its count includes its share of the bonds, so a formally empty shell has one too.", "Energies are from the Fermi level, and states are counted down to −12 eV. A shell may have gaps between its marks, so its centre is a mean and needn't be a level. Weight in a distant band can pull a mark far out, and the centre too.", "Densities of states are of both spins, and are converged to about 5%, except beside narrow peaks and in dips. Those at the Fermi level are averaged over about 0.1 eV, so beside a steep edge they take in its tail.", "These states are calculated without spin–orbit coupling, which would split Au 5d."], "caution": "Some of these results are doubtful; see the notes after them.", "structure": {"cell": {"a": 7.544, "b": 4.873, "c": 4.965, "beta": 110.32}, "sites": [["Pd", "2a", 0, 0, 0], ["Au", "4i", 0.1996, 0, 0.6008], ["Au", "4i", 0.3985, 0, 0.197]], "relaxed_in": "r²SCAN", "starting_structure": "a calculated one from the Alexandria database"}, "values": {"filled_shells": {"Pd 4d": {"electrons_per_atom": 9.5, "centre_eV": -2.15, "lower_mark_eV": -5.0, "upper_mark_eV": -1.0}, "Au 5d": {"electrons_per_atom": 9.7, "centre_eV": -4.17, "lower_mark_eV": -6.1, "upper_mark_eV": -2.0}}, "states_at_the_fermi_level_per_eV_per_atom": 0.27, "mean_states_per_eV_per_atom_in_ranges_from_the_fermi_level": {"−1.5 to 0 eV": 0.83, "−0.3 to 0 eV": 0.29, "0 to 0.3 eV": 0.27, "0 to 1.5 eV": 0.27}, "shares_at_the_fermi_level_percent": {"Au 5d": 24, "Pd 4d": 23, "the rest": 53}, "states_at_the_fermi_level_per_eV_per_atom_of_its_element": {"Pd 4d": 0.32, "Au 5d": 0.082}}, "ground_state": {"method": "r²SCAN", "program": "our DFT code", "energy_above_hull_meV_per_atom": 18, "magnetic_order": "none"}, "notes_on_the_results": {"notes": ["Within 1.5 eV of the Fermi level the density of states, per eV and atom and averaged over about 0.1 eV, is highest (1.96) at the lower end of that range. Within 1.5 eV of the Fermi level it is lowest (0.27) at the upper end of that range.", "The rest of the states lies in shells that aren't named, such as most elements' outer s, or in no orbital, as between the atoms. At the Fermi level it is so large that the named shells are a poor description. Most metals' empty p shells aren't projected on, so their neighbours' counts and shares take in part of that weight.", "The remaining notes are on the crystal's structure and ground state.", "Another structure of this formula, one built by analogy in space group P4_2/m, lies 14 meV per atom below the crystal."]}, "run_times": {"this_property": ["Our DFT code, r²SCAN single point with density of states (5 atoms, 648 k-points, 3,584-point k-mesh for the density of states): 21 s on 16 vCPUs (AMD EPYC)."]}}